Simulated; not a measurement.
{"formula": "YCo2Ni", "space_group": "R-3m", "property": "relaxed structure and formation energy", "method": {"name": "r²SCAN", "program": "dft", "known_error": "On magnetic metals in our tests, it missed measured formation enthalpies by 0.08 eV per atom and volumes by 2% on average. Its competing phases and elements may have used any of our builds. Put on one zero, their energies agreed within 0.13 meV per atom in nine of ten, but about one magnetic run in fifty ended in another state."}, "notes": ["A learned potential took the relaxation's first steps, and DFT finished it. No distortion of lower symmetry was looked for, except any that an order of spins or orbitals brings, so the crystal may be unstable against one.", "The hull is built from a list of measured and predicted phases of these elements, in the same method. Most of those were relaxed by a learned potential and then loosely by DFT, which in a few left the potential's cell as it was.", "In our tests the cohesive energies of 22 transition metals missed by 0.4 eV per atom on average, and a compound carries its elements' errors in proportion.", "The states at the Fermi level are averaged over about 0.1 eV.", "A label such as Y1 counts that element's sites, in the structure's order.", "The formation energy is relative to hcp Y (ferromagnetic in r²SCAN, unlike the real metal; the moments lower that metal by about 40 meV per Y atom), ferromagnetic fcc Co (lower in r²SCAN than its usual form) and ferromagnetic fcc Ni.", "Our list of phases has no other structure of this formula, so none was compared.", "r²SCAN puts the magnetic metals Cr, Fe and Co too low in energy beside many of their compounds, so one that has been made can seem unstable, most of all where that element is among its competing phases. In our tests, the formation energies of CoSb, Co₂P, Zr₂Co, HfCo₂, FeGe, FeSi and Cr₃Si lay about 0.1 to 0.2 eV per atom above measured ones, but those of Pt's alloys with Cr or Fe (CrPt₃, FePt, FePt₃ and Fe₃Pt) lay about as far below.", "r²SCAN can give a metal moments that are too large, or that the real one lacks, and can choose the wrong order."], "values": {"formation_energy_eV_per_atom": -0.176, "energy_above_hull_meV_per_atom": 32, "cohesive_energy_eV_per_atom": 4.73, "band_gap_eV": 0.0, "states_at_fermi_level_per_eV_per_atom": 0.5, "unenhanced_sommerfeld_coefficient_mJ_per_K2_per_mol_of_atoms": 1.17, "density_g_per_cm3": 7.65, "volume_Å3_per_atom": 14.41, "magnetic_order": "antiferromagnetic", "kind_of_order_is_decided_in_this_method": true, "net_moment_μB_per_formula_unit": 0.0, "dimensions_of_bonding": 3, "is_polar": false, "nearest_neighbours_Å": {"Co–Co": 2.44, "Co–Ni": 2.46, "Y–Ni": 2.82, "Y–Co": 2.86}, "neighbours": {"Y1": "6 Ni at 2.82 Å, 12 Co at 3.17 Å and 2 Y at 3.50 Å", "Y2": "9 Co (6 at 2.86 and 3 at 3.19 Å), 3 Ni at 2.90 Å and 4 Y (3 at 3.14 and 1 at 3.50 Å)", "Co": "4 Co at 2.44 Å, 3 Ni (2 at 2.46 and 1 at 2.59 Å) and 5 Y (2 at 2.86, 2 at 3.17 and 1 at 3.19 Å) [icosahedron]", "Ni1": "6 Co at 2.59 Å and 6 Y at 2.90 Å [icosahedron]", "Ni2": "6 Co at 2.46 Å, 3 Y at 2.82 Å and 3 Ni at 2.82 Å"}, "lowest_mixture_of_other_formulas": [{"formula": "Y3Co8", "space_group": "Im-3m", "share_of_atoms": 0.423, "formation_energy_eV_per_atom": -0.14, "structure_is_by_analogy": true}, {"formula": "Y15Ni32", "space_group": "F-43m", "share_of_atoms": 0.367, "formation_energy_eV_per_atom": -0.371, "structure_is_from": "the Materials Project"}, {"formula": "YCo11", "space_group": "I4_1/amd", "share_of_atoms": 0.21, "formation_energy_eV_per_atom": -0.06, "structure_is_from": "our own calculations"}], "energy_above_that_mixture_meV_per_atom": 32}, "structure": {"cell": {"a": 4.881, "c": 25.151}, "sites": [["Y", "3a", 0, 0, 0], ["Y", "6c", 0, 0, 0.1393], ["Co", "18h", 0.1667, 0.8333, 0.2531], ["Ni", "3b", 0, 0, 0.5], ["Ni", "6c", 0, 0, 0.3332]], "relaxed_in": "r²SCAN", "before_relaxation": {"source": "a calculated one from the Open Quantum Materials Database", "space_group": "R-3m", "cell": {"a": 4.933, "c": 24.668}, "sites": [["Y", "3a", 0, 0, 0], ["Y", "6c", 0, 0, 0.1387], ["Co", "18h", 0.1666, 0.8334, 0.2528], ["Ni", "3b", 0, 0, 0.5], ["Ni", "6c", 0, 0, 0.3332]]}}, "notes_on_the_results": {"notes": ["The relaxed crystal is itself among the listed phases, one from OQMD."]}, "run_times": {"relaxation_and_ground_state": ["The learned potential PET-OMat, first guess at the structure, which DFT may not use (12 atoms): 10 s on 4 vCPUs (AMD EPYC).", "r²SCAN single point, 5 runs (12 atoms): from 12 s (256 k-points, light settings) to 30 s (256 k-points, spin-polarised, light settings) on 4 vCPUs (AMD EPYC), summing to 1.7 min.", "r²SCAN single point, 13 runs (spin-polarised): from 14 s (12 atoms, 500 k-points) to 54 s (12 atoms, 256 k-points, light settings) on 16 vCPUs (AMD EPYC), summing to 6.0 min.", "r²SCAN relaxation, 4 runs (12 atoms, spin-polarised): from 19 s (256 k-points, 5 steps) to 1.9 min (256 k-points, 9 steps) on 16 vCPUs (AMD EPYC), summing to 3.2 min.", "r²SCAN single point with band energies (12 atoms, 500 k-points, bands at 150 k-points, spin-polarised): 32 s on 16 vCPUs (AMD EPYC).", "Together these used 2.7 vCPU-hours."]}}